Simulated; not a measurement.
{"formula": "CaLa2SiN", "space_group": "P4/mmm", "property": "electric field gradients and quadrupole couplings", "method": {"name": "r²SCAN", "program": "dft", "known_error": "In our tests on 74 crystals, 83 quadrupole couplings of various elements lay typically 10% from the measured ones, and within 25% four times in five, though small ones can be far off."}, "notes": ["The gradients are for atoms at rest. Vzz is the tensor's principal value of largest size. A coupling is the size of eQVzz/h, for the isotope's tabulated quadrupole moment Q (Stone, IAEA, INDC(NDS)-0833, 2021)."], "caution": "Some of these results are doubtful; see the notes after them.", "structure": {"cell": {"a": 5.018, "c": 4.795}, "sites": [["Ca", "1a", 0, 0, 0], ["La", "2e", 0, 0.5, 0.5], ["Si", "1c", 0.5, 0.5, 0], ["N", "1b", 0, 0, 0.5]], "relaxed_in": "r²SCAN", "starting_structure": "a calculated one from the Alexandria database"}, "values": {"sites": {"Ca": {"Vzz_1e21_V_per_m2": -8.25, "asymmetry": 0.0, "isotope": "43Ca", "quadrupole_coupling_size_MHz": 8.14, "highest_NQR_line_MHz": 1.74}, "La": {"Vzz_1e21_V_per_m2": -28.8, "asymmetry": 0.02, "isotope": "139La", "quadrupole_coupling_size_MHz": 144, "highest_NQR_line_MHz": 30.8}, "Si": {"Vzz_1e21_V_per_m2": -1.07, "asymmetry": 0.0}, "N": {"Vzz_1e21_V_per_m2": 2.12, "asymmetry": 0.0, "Vzz_axis": "along c (towards a neighbouring Ca)", "isotope": "14N", "quadrupole_coupling_size_MHz": 1.05, "highest_NQR_line_MHz": 0.786}}}, "ground_state": {"method": "r²SCAN", "program": "dft", "energy_above_hull_meV_per_atom": 45, "magnetic_order": "none"}, "notes_on_the_results": {"notes": ["By Löwdin's projections, N's p orbital along the axis of Vzz holds 1.38 electrons, and the two across it 1.40 each on average. These counts move charge from anions to cations, so they compare only between sites with like neighbours, and to about 0.03 electron. In our tests an imbalance of under 0.2 electron followed the gradient poorly.", "At Ca, La and Si, a coarser mesh of k-points may change the gradient by up to a quarter, or by 0.04 × 10²¹ V/m² where it is small."]}, "run_times": {"this_property": ["r²SCAN single point with electric field gradients, 2 runs (5 atoms): 14 s (1,458 k-points) and 27 s (3,168 k-points) on 4 vCPUs (AMD EPYC).", "r²SCAN single point (5 atoms, 686 k-points): 11 s on 4 vCPUs (AMD EPYC).", "Together these used 3.5 vCPU-minutes."]}}